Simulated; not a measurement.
{"formula": "Na3Li2ReO6", "space_group": "C2/m", "property": "refractive index and optical absorption", "method": {"name": "r²SCAN by independent particles, moved to HSE06's gap, without excitons, local fields, phonons or spin–orbit coupling", "program": "dft", "known_error": "In our tests on 54 crystals with direct gaps over 1.2 eV, it missed the refractive index measured below the gap by 3% on average, while Abbe numbers were about a quarter too high, and absorption near the edge was often only half the measured."}, "notes": ["If p, d or f levels of Re form a band edge, spin–orbit coupling mixes them, which can brighten a weak or forbidden transition, though not one that parity forbids.", "The onsets share the error of HSE06's gap. In our tests on 25 oxides of early transition metals to which it gave 2 to 4 eV, HSE06 missed the measured gap, mostly an edge of absorption, by 0.4 eV on average, and was usually too wide.", "Coordinates of k are in the reciprocal axes of the conventional cell.", "The remaining notes are on the crystal's structure and ground state.", "The gap in r²SCAN is typically 20 to 30% too narrow, by our tests."], "caution": "Some of these results are doubtful; see the notes after them.", "structure": {"cell": {"a": 5.245, "b": 9.073, "c": 5.506, "beta": 108.42}, "sites": [["Na", "2a", 0, 0, 0], ["Na", "4g", 0, 0.3216, 0], ["Li", "4h", 0, 0.1663, 0.5], ["Re", "2d", 0, 0.5, 0.5], ["O", "4i", 0.2744, 0, 0.706], ["O", "8j", 0.2172, 0.3515, 0.705]], "relaxed_in": "r²SCAN", "starting_structure": "a calculated one, made by putting other elements into a structure from the Materials Project or the Crystallography Open Database and relaxing it with the learned potential PET-OMat"}, "values": {"refractive_index_at_long_wavelengths": 2.07, "electronic_permittivity": 4.28, "refractive_index_at_589_nm": 2.17, "refractive_index_at_589_nm_by_polarisation": {"at 32° from c": 2.13, "along b": 2.18, "at 13° from a": 2.2}, "birefringence_at_long_wavelengths": 0.051, "birefringence_at_589_nm": 0.065, "abbe_number": 14, "onset_of_direct_absorption_at_1_per_μm_eV": 3.92, "onset_above_band_gap_eV": 0.23, "onset_of_direct_absorption_at_10_per_μm_eV": 4.01, "direct_absorption_at_589_nm_per_μm": 0, "efficiency_of_an_ideal_solar_cell_0.5_μm_thick_by_direct_absorption_percent": 0.1}, "ground_state": {"method": "r²SCAN", "program": "dft", "energy_above_hull_meV_per_atom": 11, "magnetic_order": "none"}, "notes_on_the_results": {"notes": ["Every transition is moved up by 1.00 eV, which makes the least direct gap 3.76 eV, as in HSE06. The band gap in HSE06 is 3.69 eV, and without phonons nothing is absorbed between the two.", "The transition across r²SCAN's least direct gap, at the zone-boundary point k = (0.5, 0.5, −0.5), is forbidden or nearly so: its Kane energy 2|p|²/m is under 0.01 eV. The first transition at that point whose mean Kane energy is 1 eV or more lies 0.54 eV higher.", "The polarisations' onsets lie close together: their spread, from where one reaches 1 per μm to where all do, is 0.01 eV.", "Up to 11 eV, the mean ε₂, smoothed by 0.1 eV, has peaks of 9.9 at 5.0 eV, 2.9 at 6.5 eV and 5.0 at 9.8 eV.", "Spin–orbit coupling, which is left out, narrows the least direct gap by 0.09 eV, and may move the onsets by as much."]}, "run_times": {"this_property": ["HSE06 single point with band energies (12 atoms, 84 k-points, bands at 8 k-points): 11 s on 16 vCPUs (AMD EPYC).", "r²SCAN single point with independent-particle optics (12 atoms, 135 k-points, 78 bands, k·p interpolation between the k-points): 69 s on 4 vCPUs (Intel Xeon).", "r²SCAN single point with independent-particle optics (12 atoms, 135 k-points, 1 k-point for the optics, 23 empty bands): 20 s on 4 vCPUs (Intel Xeon).", "Together these used 8.9 vCPU-minutes."]}}